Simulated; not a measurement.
{"material": "amorphous Hf₉₀Al₁₀ oxynitride with 45% N", "nominal_atomic_percent": {"Al": 3.86, "Hf": 34.72, "N": 27.64, "O": 33.78}, "how_its_cells_were_made": "The learned potential PET-MAD-S 1.6 cooled 6 melts of about 101 atoms (starting temperature 4300 to 4500 K) at 94 to 300 K/ps, with its pressure corrected to DFT's, to 45% of their starting temperature, and then to 300 K in a few ps. VASP, in r²SCAN+rVV10 without spin, then relaxed each glass's atoms and volume at 0 K. Springs kept the hot anions from pairing. So fast a quench leaves more disorder than a real glass has, and the composition may really crystallise or unmix.", "cell": "Number 4 of 6. One cell's values scatter about the glass's.", "atoms_in_the_cell": {"Al": 4, "Hf": 35, "N": 28, "O": 34}, "structure": {"method": "A learned potential's quench, last relaxed in r²SCAN+rVV10 by our DFT code.", "cubic_cell_side_angstrom": 10.881, "positions_angstrom": {"Al": [[1.42, 4.89, 6.38], [5.89, 7.19, 7.87], [1.31, 2.8, 8.75], [1.62, 10.14, 1.59]], "Hf": [[3.1, 8.76, 6.39], [10.37, 3.83, 3.25], [4.81, 2.12, 9.76], [1.0, 6.24, 9.14], [0.1, 9.34, 9.4], [7.42, 2.4, 0.94], [10.18, 1.18, 0.67], [3.0, 0.19, 4.23], [9.92, 4.18, 10.44], [0.74, 0.3, 6.45], [7.68, 3.42, 5.6], [5.06, 10.58, 1.29], [8.24, 9.26, 1.37], [3.87, 7.44, 10.03], [10.63, 7.23, 1.65], [5.74, 8.83, 4.12], [6.28, 10.01, 9.3], [5.28, 3.28, 2.98], [8.7, 7.11, 10.12], [9.14, 1.43, 8.4], [6.28, 6.3, 1.72], [3.76, 5.18, 8.11], [4.86, 5.67, 4.93], [10.73, 9.05, 4.37], [2.86, 5.13, 1.27], [2.16, 2.19, 0.81], [5.91, 0.14, 6.51], [6.75, 4.64, 8.86], [9.59, 6.29, 7.1], [3.07, 10.64, 9.34], [8.34, 0.69, 4.03], [2.88, 7.88, 2.86], [8.46, 6.77, 4.06], [2.47, 3.46, 4.13], [8.46, 9.39, 6.63]], "N": [[6.5, 8.9, 7.5], [1.93, 10.07, 7.78], [5.97, 3.94, 4.69], [6.26, 9.23, 2.23], [8.07, 6.98, 1.38], [4.57, 9.42, 10.37], [2.8, 5.63, 10.11], [3.89, 4.81, 3.17], [0.59, 2.71, 10.49], [4.38, 10.21, 5.43], [8.68, 0.45, 1.9], [5.55, 6.26, 9.58], [3.82, 7.4, 7.85], [10.71, 5.97, 10.88], [1.47, 3.57, 2.33], [4.9, 0.52, 8.36], [7.21, 9.9, 5.05], [3.83, 7.62, 4.65], [0.94, 8.76, 2.55], [10.01, 8.67, 0.3], [1.66, 9.69, 5.13], [8.98, 2.66, 4.2], [1.85, 4.37, 8.06], [3.35, 9.96, 2.44], [9.41, 7.85, 5.6], [6.4, 6.8, 3.81], [10.07, 7.69, 8.6], [9.91, 10.75, 5.05]], "O": [[0.14, 1.93, 7.69], [6.41, 0.71, 10.71], [3.81, 3.39, 0.66], [9.83, 0.16, 9.9], [9.9, 5.75, 3.08], [9.44, 3.16, 1.46], [6.37, 3.23, 10.33], [6.89, 1.52, 5.45], [3.75, 0.93, 0.32], [2.72, 1.85, 9.24], [5.64, 5.67, 6.89], [0.96, 0.88, 1.97], [7.64, 0.25, 7.85], [1.78, 8.08, 9.76], [10.18, 4.83, 8.5], [1.48, 10.5, 10.74], [9.24, 8.47, 3.04], [0.68, 4.16, 4.95], [1.9, 1.61, 5.26], [3.7, 1.97, 3.42], [8.76, 2.28, 10.2], [7.54, 8.83, 10.34], [7.77, 6.45, 8.14], [4.14, 6.97, 1.37], [7.95, 3.16, 7.65], [6.09, 1.5, 2.23], [6.65, 4.27, 1.82], [3.13, 4.83, 5.82], [4.93, 3.6, 8.37], [8.12, 5.06, 10.3], [1.62, 6.4, 2.22], [0.77, 6.45, 6.81], [10.07, 10.34, 7.6], [8.59, 5.3, 5.52]]}}, "density": {"method": "The volume that VASP's r²SCAN+rVV10 gave after the learned potential's quench.", "known_error": "It was 4% from the measured density (root mean square) in 45 oxide glasses and dense films.", "g_per_cm3": 9.4}, "thermal_conductivity": {"method": "Calculated by the harmonic theory of Allen and Feldman, in r²SCAN+rVV10 without spin, by our plane-wave PAW DFT code. That relaxed the cell's atoms again at its volume, to 0.003 eV/Å, and found its force constants by perturbation theory, at 500 eV and Γ. They were interpolated to 4×4×4 wavevectors, with the long-ranged forces of the Born charges. A mode's diffusivity sums its couplings to the others by the heat flux, and we gave that sum's delta function a Gaussian's standard deviation of 1.1 meV, which is four spacings of the lower half of the modes. The modes have Bose–Einstein statistics, and the structure is frozen at every temperature. Anharmonicity, the long free paths of sound waves, any electrons' heat and a film's interfaces are left out.", "known_error": "It usually reads low, and it failed its check on films. For about 55 bulk oxide glasses at room temperature, it gave a median 0.8 of the measured value, and 0.65 to 1.1 for eight in ten. About a quarter of those were measured as diffusivities, which we multiplied by our own heat capacities. For 19 oxide and nitride films the median was 0.8 too, but that range was 0.5 to 1.6, and it predicted the changes between one laboratory's films no better than assuming none. In–Zn and In–Ga–Zn oxides read 0.45 to 0.75, and no oxide of Hf or Zr could be checked. Other temperatures are nearly unchecked, and the cold values can be much lower still, as Si₃N₄'s was at 100 K.", "at_300_k_w_per_m_k": 0.787, "along_x_y_and_z_at_300_k_w_per_m_k": [0.853, 0.796, 0.711], "by_temperature_w_per_m_k": {"100 K": 0.392, "150 K": 0.532, "200 K": 0.642, "250 K": 0.725, "300 K": 0.787, "400 K": 0.865, "500 K": 0.91, "600 K": 0.937}}, "dielectric_response": {"method": "Perturbation theory in r²SCAN+rVV10 by our DFT code, on a shifted 2×2×2 mesh, with the ions' part from the harmonic modes at Γ. One soft mode can dominate that part in a cell.", "known_error": "These weren't themselves checked against measurements. In 356 oxide cells both constants were a median 2% above those of a method in VASP, whose static constant erred by about 25% against measured oxides. That one was 1.6 to 1.8 times too high for five of nine films with much La or Zr, and only 0.4 to 0.6 of the four highest measured constants, those of Nb₂O₅, SrTa₂O₆, LaLuO₃ and a bismuth borate.", "electronic_dielectric_constant": 5.65, "static_dielectric_constant": 24.1, "mean_born_charges_e": {"Al": 2.86, "Hf": 4.86, "N": -3.24, "O": -2.67}}, "notes_on_the_results": {"remarks": ["1 of the 6 melts showed Bragg peaks at first, and ended amorphous only when cooled again, faster."]}, "run_times": ["r²SCAN+rVV10 relaxation, perturbation theory with a field and Allen–Feldman sums in our DFT code (101 atoms): 901 s on 16 vCPUs (AMD EPYC)."]}